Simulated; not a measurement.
{"formula": "Cu2HgSiSe3S", "space_group": "Cm", "property": "Pockels effect", "method": {"name": "r²SCAN perturbation theory for χ⁽²⁾, the Raman tensors, the Born charges and the vibrations at Γ, in a clamped cell at 0 K and at low optical frequency", "program": "The DFT code, with our own scripts for combining those by Veithen, Gonze and Ghosez's formula", "known_error": "The error of these figures isn't known, since our tests against measurement counted no such run."}, "notes": ["Copper's filled 3d levels lie too high in r²SCAN, which often makes the gap far too narrow, so the electrons' response may be several times too large.", "The values leave out spin–orbit coupling.", "The remaining notes are on the crystal's structure and ground state.", "r²SCAN puts Cu's and Ag's filled d levels too high, so such a compound's gap is typically 0.6 to 1.1 eV too narrow, and can close."], "caution": "Some of these results are doubtful; see the notes after them.", "values": {"largest_r_pm_per_V": null, "largest_n3r_pm_per_V": null, "largest_n3r_over_the_permittivity_along_the_field_pm_per_V": null}, "structure": {"cell": {"a": 8.026, "b": 8.051, "c": 6.669, "beta": 126.51}, "sites": [["Cu", "4b", 0, 0.2351, 0], ["Hg", "2a", 0.501, 0, 0.4883], ["Si", "2a", 1.0006, 0, 0.4774], ["Se", "2a", 0.6435, 0, 0.2122], ["Se", "4b", 0.1289, 0.2204, 0.7511], ["S", "2a", 0.0912, 0, 0.2314]], "relaxed_in": "r²SCAN", "starting_structure": "a calculated one from the Open Quantum Materials Database"}, "ground_state": {"method": "r²SCAN", "program": "dft", "energy_above_hull_meV_per_atom": 11, "magnetic_order": "none"}, "notes_on_the_results": {"notes": ["This run failed a check, so its figures are only in these notes, as calculated, and aren't given as values. In r²SCAN the least direct gap is only 0.37 eV, under our limit of 0.7 eV, below which a response of third order depends strongly on the gap, and may not be converged.", "The electrons' response keeps r²SCAN's own gap, which is about 0.4 eV on its k-mesh, though a mesh can miss the band edges. The cell is clamped, as above its acoustic resonances, so the part that a piezoelectric strain adds is left out.", "r in pm/V, with its electrons' and its ions' parts in brackets, and x along a, y along b and z normal to both: r₄₂ = −8.17 (−6.87, −1.30), r₂₃ = −6.67 (−6.01, −0.66), r₅₁ = +3.78 (+0.07, +3.71), r₃₁ = +2.99 (+1.41, +1.58), r₁₃ = +2.64 (−0.01, +2.65), r₅₃ = +2.12 (+1.36, +0.76), and the other independent entries are smaller.", "The largest coefficient for any polarisation of the light and direction of the field is 8.84 pm/V, for light polarised at θ = 50° from z and φ = 85° from x, and a field at θ = 68° from z and φ = 98° from x. The clamped permittivity along that field is 16.0.", "Of that coefficient, taken as positive, the electrons give +7.57 pm/V and the ions +1.28. The ions' largest parts come from the vibrations at 135 cm⁻¹ (+0.46 pm/V, with its kinetic energy 42% on Se, 35% on Cu and 19% on Hg), 374 cm⁻¹ (−0.46 pm/V, with 83% on Si and 16% on Se) and 40 cm⁻¹ (+0.44 pm/V, with 42% on Hg, 32% on Cu and 22% on Se).", "The electrons' refractive index n at low frequency is 3.124 for light polarised at θ = 21° from z and φ = 180° from x; 3.219 at θ = 69° from z and φ = 0° from x; 3.356 along b (x lies along a, and z is normal to a and b). A field E changes the refractive index n by −n³rE/2.", "The product n³r reaches 309 pm/V, for about the same light and field as r.", "The ratio of n³r to the clamped permittivity along the field reaches 20.7 pm/V, for light polarised at θ = 64° from z and φ = 90° from x, and a field at θ = 35° from z and φ = 94° from x. There n is 3.312, the clamped permittivity is 13.9, and r is 7.95 pm/V, of which the electrons give +7.09 pm/V and the ions +0.86. The ions' largest part comes from the vibration at 51 cm⁻¹ (+0.72 pm/V, with its kinetic energy 59% on Hg, 20% on Se and 10% on Cu)."]}, "run_times": {"this_property": ["r²SCAN DFPT Raman tensors and χ⁽²⁾ with their ground state (8 atoms, 4×4×4 k-mesh, 448-point k-mesh for the density and further k-points of its own for the field's response): 39 min on 16 vCPUs (AMD EPYC).", "r²SCAN DFPT Γ-point phonons, permittivity and Born charges with their ground state (8 atoms, 245 k-points, further k-points of its own for the field's response): 2.6 min on 16 vCPUs (AMD EPYC).", "Together these used 11 vCPU-hours."]}}